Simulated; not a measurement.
{"series": "surface segregation, as the cover changes (dopant: Ga; crystal: Si; face: (001)-2×1; strain: strained by +3.0% in its plane)", "what_changes": "the cover", "about": "These values are gathered from the members' own records, and the series may have further members that aren't given here. A pair of members is compared in the methods that have both. The methods disagree on it if two put it in opposite orders, each by more than any stated margin, and it's otherwise too close to tell if one is within that margin. Signs are counted likewise. A percentage is null where the mean size is within the margin. Agreement between methods doesn't show that they're right.", "quantities": [{"quantity": "the segregation energy from a deep layer to the lowest site in the outermost layer of the atoms that it replaces, with any cover left in place, in eV", "methods_and_checks": ["Plane-wave PAW DFT on slabs in the DFT code, with no zero-point terms. The structures were relaxed with r²SCAN+rVV10, and any other method is a single point on those. This sort of step missed our check against measurements. Against 6 measured segregation enthalpies on Si(001) and Ge(001), r²SCAN+rVV10 was off by 0.29 eV on average (53% of their mean size), and too low in 4. On the same structures the error was 0.30 eV (53%) in HSE06-D3(BJ), 0.26 eV (47%) in rev-vdW-DF2, 0.28 eV (51%) in RPBE. Of 9 differences over 0.3 eV between those cases, r²SCAN+rVV10 had the right sign in 8, and was off by 0.39 eV (72%) on average. The references are all one laboratory's, from growth that may not have reached equilibrium, and no compound was checked. RPBE has no dispersion term, so can put a state that dispersion binds, as it does a large adsorbed molecule, far too high. The methods' agreement is therefore also counted without it. "], "members": [{"member": "H", "note": "The program warned of one of its states in HSE06-D3(BJ).", "r²SCAN+rVV10": 0.35, "HSE06-D3(BJ)": 0.38, "rev-vdW-DF2": 0.29, "RPBE": 0.26}, {"member": "none", "note": "Its own record lists a doubt. In one of its states a bare dimer is flat, and the methods disagree on what that costs. Its deep reference's carrier is trapped far from the dopant, so the value depends on that depth.", "r²SCAN+rVV10": -1.24, "HSE06-D3(BJ)": -1.37, "rev-vdW-DF2": -1.18, "RPBE": -1.29}], "agreement": {"margin": 0.03, "all methods but RPBE": {"on_each_member's_sign": {"agree": 2, "disagree": 0}, "on_each_pair's_order": {"agree": 1, "disagree": 0}}, "all methods": {"on_each_member's_sign": {"agree": 2, "disagree": 0}, "on_each_pair's_order": {"agree": 1, "disagree": 0}}, "HSE06-D3(BJ) against r²SCAN+rVV10": {"on_each_member's_sign": {"agree": 2, "disagree": 0}, "on_each_pair's_order": {"agree": 1, "disagree": 0}, "mean_difference": -0.05, "mean_absolute_difference_as_percent_of_the_mean_size": 10.1, "mean_absolute_difference_in_changes_between_members_as_percent_of_their_mean_size": 10.1}, "rev-vdW-DF2 against r²SCAN+rVV10": {"on_each_member's_sign": {"agree": 2, "disagree": 0}, "on_each_pair's_order": {"agree": 1, "disagree": 0}, "mean_difference": 0.0, "mean_absolute_difference_as_percent_of_the_mean_size": 7.5, "mean_absolute_difference_in_changes_between_members_as_percent_of_their_mean_size": 7.5}, "RPBE against r²SCAN+rVV10": {"on_each_member's_sign": {"agree": 2, "disagree": 0}, "on_each_pair's_order": {"agree": 1, "disagree": 0}, "mean_difference": -0.07, "mean_absolute_difference_as_percent_of_the_mean_size": 8.8, "mean_absolute_difference_in_changes_between_members_as_percent_of_their_mean_size": 2.5}}}, {"quantity": "the segregation energy from a deep layer to the lowest site in the second outermost layer of the atoms that it replaces, with any cover left in place, in eV", "methods_and_checks": ["Plane-wave PAW DFT on slabs in the DFT code, with no zero-point terms. The structures were relaxed with r²SCAN+rVV10, and any other method is a single point on those. This sort of step missed our check against measurements. Against 6 measured segregation enthalpies on Si(001) and Ge(001), r²SCAN+rVV10 was off by 0.29 eV on average (53% of their mean size), and too low in 4. On the same structures the error was 0.30 eV (53%) in HSE06-D3(BJ), 0.26 eV (47%) in rev-vdW-DF2, 0.28 eV (51%) in RPBE. Of 9 differences over 0.3 eV between those cases, r²SCAN+rVV10 had the right sign in 8, and was off by 0.39 eV (72%) on average. The references are all one laboratory's, from growth that may not have reached equilibrium, and no compound was checked. RPBE has no dispersion term, so can put a state that dispersion binds, as it does a large adsorbed molecule, far too high. The methods' agreement is therefore also counted without it. "], "members": [{"member": "H", "note": "The program warned of one of its states in HSE06-D3(BJ).", "r²SCAN+rVV10": 0.11, "HSE06-D3(BJ)": 0.12, "rev-vdW-DF2": 0.08, "RPBE": 0.08}, {"member": "none", "note": "Its own record lists a doubt. In one of its states a bare dimer is flat, and the methods disagree on what that costs. Its deep reference's carrier is trapped far from the dopant, so the value depends on that depth.", "r²SCAN+rVV10": -0.7, "HSE06-D3(BJ)": -0.83, "rev-vdW-DF2": -0.61, "RPBE": -0.62}], "agreement": {"margin": 0.03, "all methods but RPBE": {"on_each_member's_sign": {"agree": 2, "disagree": 0}, "on_each_pair's_order": {"agree": 1, "disagree": 0}}, "all methods": {"on_each_member's_sign": {"agree": 2, "disagree": 0}, "on_each_pair's_order": {"agree": 1, "disagree": 0}}, "HSE06-D3(BJ) against r²SCAN+rVV10": {"on_each_member's_sign": {"agree": 2, "disagree": 0}, "on_each_pair's_order": {"agree": 1, "disagree": 0}, "mean_difference": -0.06, "mean_absolute_difference_as_percent_of_the_mean_size": 17.3, "mean_absolute_difference_in_changes_between_members_as_percent_of_their_mean_size": 17.3}, "rev-vdW-DF2 against r²SCAN+rVV10": {"on_each_member's_sign": {"agree": 2, "disagree": 0}, "on_each_pair's_order": {"agree": 1, "disagree": 0}, "mean_difference": 0.03, "mean_absolute_difference_as_percent_of_the_mean_size": 14.8, "mean_absolute_difference_in_changes_between_members_as_percent_of_their_mean_size": 14.8}, "RPBE against r²SCAN+rVV10": {"on_each_member's_sign": {"agree": 2, "disagree": 0}, "on_each_pair's_order": {"agree": 1, "disagree": 0}, "mean_difference": 0.025, "mean_absolute_difference_as_percent_of_the_mean_size": 13.6, "mean_absolute_difference_in_changes_between_members_as_percent_of_their_mean_size": 13.6}}}]}